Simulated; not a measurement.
{"what": "The passage of one Sb atom through hexagonal bilayer SiO₂ with no defect.", "series": ["Metals through hexagonal bilayer SiO₂ with no defect (the metal changes)", "Sb through openings in hexagonal bilayer SiO₂ (the opening changes)", "Sb through sheets with no defect (the sheet changes)"], "method": "Plane-wave PAW DFT in our DFT code, with a smooth cutoff about 540 eV, Gaussian smearing of 0.01 eV, a dipole correction and a search for lower electronic states at each minimum and top. Structures, and every value that names no other method, are from r²SCAN+rVV10 on Γ alone, at its own lattice constant. The values of HSE06+rVV10, rev-vdW-DF2, RPBE are single points at those structures, and not their own minima or saddles. HSE06's rVV10 has our DFT code's own fitted damping. RPBE has no dispersion. The periodic cell is neutral, with one guest, and the sheet free-standing, with no substrate, metal film or field. Energies are static, with no zero-point or thermal terms, and with collinear spin and no spin–orbit coupling.", "search": "The learned potential PET-MAD-S 1.6 proposed the structures: it dropped the atom on up to ten spots of each face (or of one, where they're alike) and put it at 16 random places in the sheet, all within 3.2 Å of the cell's middle, and relaxed 2 ways through, of which 1 had its minima relaxed in DFT. The minima and tops given here were then relaxed in r²SCAN+rVV10, with every atom free and the cell fixed, the tops by a climbing elastic band. The atom was also dropped on any of the usual sites that those lacked in r²SCAN+rVV10 itself. The path is the lowest over all those hops, which may be joined through copies by symmetry. Hops that looked far lower than the highest weren't climbed. No path was tried on which the atom stays behind in place of one of the sheet's, so a lower route may exist.", "lab_check": "The barriers are unchecked, as we found no measured one for a metal's passage through a known opening. Against related measurements, mostly on supported sheets or bulk crystals, r²SCAN+rVV10 missed two of our marks. Taking a top under the free atom's energy plus 0.3 eV as passable, it gave 4 of 5 reported outcomes (3 of them inferred with DFT's help), but not the only one that was blocked, Au at bilayer silica. For K on graphene it gave a binding 46% (0.46 eV) stronger, and a height just over 7% lower, than those on graphite, against marks of 25% and 7%. It met our marks on 6 bond lengths in graphene's holes (1.2% off on average; 4 are EXAFS fits of N-doped carbon powders) and on adatoms' sites and magnetism (5 of 6 right, but not Co's site).", "known_errors": "The search can miss a lower path or minimum. A second one, with other random starts and twice the effort, moved 5 of 58 random cases' barriers by over 0.1 eV: one down by 0.4 eV (53%), and four up by 8 to 14%. Another learned potential led DFT to a barrier over 0.1 eV lower in 2 of 27 (by 4 to 5%), and to such a deeper minimum in 1 of 28 (by 7% of its binding). Cells about twice as large moved 10 barriers by 0.05 eV on average (1.5% of their mean, but 45% of the smallest), and their binding energies by up to 7%, though the cases that depend most on the k-mesh weren't among them. In 4 cases VASP, on the same structures, differed by up to 0.02 eV in the barrier (at most 8%) and up to 0.13 eV in the binding energy (29% of that one).", "definitions": "A minimum counts if the guest has pulled none of the sheet's atoms from its place, or else only where no other was found. A landing is the lowest such one that an atom dropped from that side relaxed into, which can lie within the sheet, or at which the proposed paths stopped at over 2.6 Å from the middle on that side, if the way from there has the same top. A barrier is the path's top over that landing, so it leaves out the energy to get away again afterwards. The binding energy is the free atom's and the empty sheet's, less that of the deepest minimum that counts, which needn't lie on the path. A height is over the sheet's middle plane, as that lies about the atom. The solid metal is rhombohedral Sb.", "doubts": ["Some of these results are doubtful; see the notes after them."], "empty_sheet": {"cell": "Si28O56", "unstrained_lattice_constant_A": 5.262, "faces_are_alike": true, "widest_straight_channel_radius_to_the_nuclei_A": 2.62, "cell_moment_muB": {"r²SCAN+rVV10": 0.0, "HSE06+rVV10": 0.0, "rev-vdW-DF2": 0.0, "RPBE": 0.0}, "highest_filled_and_lowest_empty_level_from_the_upper_vacuum_eV": {"r²SCAN+rVV10": [-8.43, -2.34], "HSE06+rVV10": [-9.31, -2.25]}}, "free_atom_moment_muB": {"r²SCAN+rVV10": 3.0, "HSE06+rVV10": 3.0, "rev-vdW-DF2": 3.0, "RPBE": 3.0}, "outcome": "In r²SCAN+rVV10 the cell's moment is 3 μB at the upper landing and 1 at the top, so the barrier assumes that the spin changes freely on the way.", "energies": {"barrier_from_above_eV": {"r²SCAN+rVV10": 2.7, "HSE06+rVV10": 2.61, "rev-vdW-DF2": 2.58, "RPBE": 3.49}, "binding_energy_eV": {"r²SCAN+rVV10": 0.15, "HSE06+rVV10": 0.16, "rev-vdW-DF2": 0.15, "RPBE": -0.11}, "top_over_the_free_atom_eV": {"r²SCAN+rVV10": 2.55, "HSE06+rVV10": 2.45, "rev-vdW-DF2": 2.44, "RPBE": 3.6}, "deepest_minimum_over_the_solid_metal_eV": {"r²SCAN+rVV10": 2.64}, "top_over_the_solid_metal_eV": {"r²SCAN+rVV10": 5.34}}, "agreement": {"barrier_from_above": "The 4 functionals span 0.91 eV (34% of r²SCAN+rVV10's value), and agree on the sign.", "binding_energy": "The 4 functionals span 0.27 eV (180% of r²SCAN+rVV10's value), and differ in sign.", "top_over_the_free_atom": "The 4 functionals span 1.16 eV (45% of r²SCAN+rVV10's value), and agree on the sign."}, "rates": {"about": "log₁₀ of the passages a second of an atom at the upper landing, by Arrhenius's law with an assumed, and not calculated, attempt frequency of 10¹³ per second. It leaves out getting away on the far side, and the atom's leaving by easier ways.", "at_100_C": {"r²SCAN+rVV10": -23.5, "HSE06+rVV10": -22.3, "rev-vdW-DF2": -21.8, "RPBE": -34.1, "spread_in_decades": 12.3}, "at_400_C": {"r²SCAN+rVV10": -7.2, "HSE06+rVV10": -6.5, "rev-vdW-DF2": -6.3, "RPBE": -13.1, "spread_in_decades": 6.8}}, "landing_from_above": {"height_A": 5.08, "nearest_neighbours_A": {"O": [3.92, 3.92, 3.92, 3.96, 3.96, 3.96], "Si": [4.61, 4.61, 4.61, 4.61, 4.61, 4.62]}, "guest_hirshfeld_moment_muB": 2.86, "guest_bader_charge_e": 0.04, "largest_move_of_a_sheet_atom_A": 0.02, "cell_moment_muB": {"r²SCAN+rVV10": 3.0, "HSE06+rVV10": 3.0, "rev-vdW-DF2": 3.0, "RPBE": 3.0}, "highest_filled_and_lowest_empty_level_from_the_upper_vacuum_eV": {"r²SCAN+rVV10": [-5.74, -2.99], "HSE06+rVV10": [-6.04, -2.97]}}, "top_of_the_path": {"height_A": 1.59, "nearest_neighbours_A": {"O": [2.66, 2.67, 2.86, 2.87, 2.87, 2.87], "Si": [3.08, 3.09, 3.09, 3.09, 3.1, 3.11]}, "guest_hirshfeld_moment_muB": 0.58, "guest_bader_charge_e": 0.14, "largest_move_of_a_sheet_atom_A": 0.19, "cell_moment_muB": {"r²SCAN+rVV10": 3.0, "HSE06+rVV10": 3.0, "rev-vdW-DF2": 1.0, "RPBE": 3.0}, "highest_filled_and_lowest_empty_level_from_the_upper_vacuum_eV": {"r²SCAN+rVV10": [-4.49, -3.67], "HSE06+rVV10": [-4.93, -3.47]}, "energy_of_bending_the_sheet_alone_eV": 0.48}, "path": {"about": "From above to below, in r²SCAN+rVV10. Energies count from the landing from above, and the images' include the smearing's entropy.", "steps": [{"minimum_eV": 0.0, "height_A": 5.08, "nearest_neighbours_A": {"O": [3.92, 3.92, 3.92, 3.96, 3.96, 3.96], "Si": [4.61, 4.61, 4.61, 4.61, 4.61, 4.62]}}, {"hop": "climbed", "top_eV": 2.7, "images_height_A": [5.08, 4.4, 3.72, 2.92, 2.26, 1.59, 1.04, 0.43, -0.0], "images_eV": [0.0, 0.11, 0.66, 1.93, 2.25, 2.7, 1.86, 1.18, 1.0], "images_cell_moment_muB": [3.0, 3.0, 3.0, 1.0, 1.0, 1.0, 3.0, 3.0, 3.0]}, {"minimum_eV": 1.0, "height_A": -0.0, "nearest_neighbours_A": {"O": [3.16, 3.16, 3.16, 3.16, 3.16, 3.16], "Si": [3.46, 3.46, 3.46, 3.46, 3.46, 3.46]}}, {"hop": "a copy of another by symmetry", "top_eV": 2.7, "images_height_A": [0.0, -0.43, -1.04, -1.59, -2.26, -2.92, -3.72, -4.4, -5.08], "images_eV": [1.0, 1.18, 1.86, 2.7, 2.25, 1.93, 0.66, 0.11, 0.0], "images_cell_moment_muB": [3.0, 3.0, 3.0, 1.0, 1.0, 1.0, 3.0, 3.0, 3.0]}, {"minimum_eV": 0.0, "height_A": -5.08, "nearest_neighbours_A": {"O": [3.92, 3.92, 3.92, 3.96, 3.96, 3.96], "Si": [4.61, 4.61, 4.61, 4.61, 4.61, 4.62]}}]}, "structures": {"about": "Cartesian positions in Å, from r²SCAN+rVV10, of the guest and of 24 of the sheet's atoms about its way.", "cell": [[13.155, 4.557, 0.0], [-10.524, 9.114, 0.0], [0.0, 0.0, 18.0]], "empty": ["Si 0.00 3.04 1.61", "O 0.00 3.04 0.00", "Si 0.00 3.04 -1.61", "Si 2.63 1.52 1.61", "O 2.63 1.52 0.00", "Si 2.63 1.52 -1.61", "O 1.32 2.29 2.15", "O 1.31 2.26 -2.15", "O 2.62 0.00 2.15", "O 2.65 0.00 -2.15", "O -1.31 2.27 2.15", "O -1.32 2.29 -2.15", "Si 0.00 -3.04 1.61", "O 0.00 -3.04 0.00", "Si 0.00 -3.04 -1.61", "O -1.31 -2.27 2.15", "O -1.32 -2.29 -2.15", "O -2.64 0.00 2.15", "O -2.62 0.00 -2.15", "Si 2.63 -1.52 1.61", "O 2.63 -1.52 0.00", "Si 2.63 -1.52 -1.61", "O 1.32 -2.29 2.15", "O 1.31 -2.26 -2.15"], "landing_from_above": ["Sb 0.01 0.00 5.08", "Si 0.00 3.04 1.61", "O 0.00 3.04 0.00", "Si 0.00 3.04 -1.61", "Si 2.63 1.52 1.61", "O 2.63 1.52 0.00", "Si 2.63 1.52 -1.61", "O 1.33 2.30 2.15", "O 1.31 2.27 -2.15", "O 2.60 0.00 2.15", "O 2.64 0.00 -2.15", "O -1.30 2.26 2.15", "O -1.32 2.29 -2.15", "Si 0.00 -3.04 1.61", "O 0.00 -3.04 0.00", "Si 0.00 -3.04 -1.61", "O -1.30 -2.26 2.15", "O -1.32 -2.29 -2.15", "O -2.66 0.00 2.15", "O -2.62 0.00 -2.15", "Si 2.63 -1.52 1.61", "O 2.63 -1.52 0.00", "Si 2.63 -1.52 -1.61", "O 1.33 -2.30 2.15", "O 1.31 -2.27 -2.15"], "top_of_the_path": ["Sb 0.00 0.00 1.59", "Si -0.02 3.09 1.62", "O -0.01 3.13 0.01", "Si -0.01 3.05 -1.60", "Si 2.65 1.58 1.61", "O 2.70 1.59 0.00", "Si 2.63 1.53 -1.61", "O 1.39 2.44 2.15", "O 1.31 2.29 -2.12", "O 2.61 0.01 2.09", "O 2.63 0.00 -2.11", "O -1.42 2.43 2.15", "O -1.32 2.28 -2.12", "Si 0.02 -3.09 1.62", "O 0.02 -3.13 0.01", "Si 0.01 -3.05 -1.60", "O -1.39 -2.44 2.15", "O -1.31 -2.28 -2.12", "O -2.62 -0.01 2.10", "O -2.63 0.00 -2.11", "Si 2.68 -1.56 1.61", "O 2.71 -1.58 0.00", "Si 2.64 -1.53 -1.61", "O 1.42 -2.43 2.15", "O 1.33 -2.29 -2.12"]}, "notes_on_the_results": {"doubts": ["The top is a crossing of two electronic states, and not a smooth saddle. Other functionals would put that crossing elsewhere, so their single points there are probably too low."]}, "run_times": ["relaxation with r²SCAN+rVV10 in our DFT code (12 atoms): 12 s on 8 vCPUs (AMD EPYC).", "starting structures, relaxed by the learned potential PET-MAD-S 1.6 (84 atoms): 62 s on 4 vCPUs (AMD EPYC).", "r²SCAN+rVV10 relaxations in our DFT code, with searches for lower electronic states, 9 runs (84 to 85 atoms): 29 to 490 s each on 16 vCPUs (AMD EPYC, Intel Xeon).", "a search for resting places and paths, by the learned potential PET-MAD-S 1.6 (85 atoms): 2,794 s on 8 vCPUs (AMD EPYC).", "r²SCAN+rVV10 climbing elastic band in our DFT code, with a search for lower electronic states at its top (85 atoms): 873 s on 16 vCPUs (AMD EPYC).", "single points in our DFT code, with searches for lower electronic states, by r²SCAN+rVV10, rev-vdW-DF2, RPBE, 4 runs (1 to 85 atoms): 60 to 481 s each on 16 vCPUs (AMD EPYC, Intel Xeon).", "HSE06+rVV10 single point in our DFT code, started from r²SCAN+rVV10's, with searches for lower electronic states, 4 runs (1 to 85 atoms): 12 to 28 s each on one H200.", "single points in our DFT code, with searches for lower electronic states, by r²SCAN+rVV10 (84 atoms): 25 s on 16 vCPUs (AMD EPYC).", "r²SCAN+rVV10 relaxation of the solid metal in our DFT code (2 atoms): 28 s on 8 vCPUs (AMD EPYC)."]}